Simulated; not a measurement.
{"formula": "YBO2Se", "space_group": "Cmc2_1", "property": "point defect", "of": {"defect": "Se vacancy"}, "method": {"name": "r²SCAN supercell at one k-point, searched from several starting structures in PBEsol, corrected for its size, and set against HSE06's band edges", "program": "VASP 6.6.1, with our DFT code for the band edges and the permittivity, and pydefect 0.10.1 for the correction", "known_error": "Seven anion vacancies' levels were 0.6 eV from measured ones on average; formation energies were 0.5 eV off for Schottky and Frenkel pairs, nearly all in halides, and a like calculation of neutral oxygen vacancies was 0.8 eV off."}, "notes": ["Charges from +2 to 0 were calculated, in a supercell of 50 atoms whose images lie 9.7 Å apart. There, at one mean-value k-point, away from Γ, VASP relaxed six defect structures with PBEsol, and then, with r²SCAN, the best at each charge that the defect held. A relaxation stops, often at its first step in the second functional, once it is predicted to gain under 4 meV more in the first or 8 meV in the second, and that gain is counted. One that runs out of steps may have up to 50 meV left. The size correction (after Kumagai and Oba) uses a static permittivity of 6.2 to 11.4 by axis.", "O₂ is taken as no richer than at 1000 K and 1 bar, and all else is at 0 K.", "The remaining notes are on the crystal's structure and ground state.", "The gap in r²SCAN is typically 20 to 30% too narrow, by our tests."], "caution": "Some of these results are doubtful; see the notes after them.", "values": {"host_band_gap_eV": 3.28, "stable_charges": [2, 1, 0], "further_charges_may_be_stable": true, "transition_levels": [{"charges": "+2/+1", "above_valence_band_eV": 1.54, "below_conduction_band_eV": 1.74}, {"charges": "+1/0", "above_valence_band_eV": 2.47, "below_conduction_band_eV": 0.81}], "formation_energy_with_fermi_level_at_valence_band_top_eV": {"+2": 0.16, "+1": 1.7, "0": 4.17}, "formation_energy_with_fermi_level_in_mid_gap_eV": 3.34, "growth_for_these_energies": {"favours_the_defect": "most", "chemical_potentials_from_elements_at_0_K_eV": {"Se": -0.83}, "in_equilibrium_with": ["solid Y₂Se₃ from the Materials Project", "solid B₆O from the Materials Project", "solid YBO₃ from the Materials Project"]}, "opposite_growth": {"chemical_potentials_from_elements_at_0_K_eV": {"Se": 0.0}, "in_equilibrium_with": ["elemental Se"], "adds_to_formation_energy_eV": 0.83}, "unpaired_electrons": {"+2": 0, "+1": 1, "0": 0}, "capture_of_a_carrier": {"charge_before": 2, "captures": "electron", "zero_phonon_line_eV": 1.74, "relaxation_energy_eV": 0.63, "mean_phonon_energy_meV": 32, "huang_rhys_factor": 19.7, "classical_barrier_to_nonradiative_capture_eV": 0.49, "emission_peak_if_radiative_eV": 1.11, "emission_width_at_300_K_eV": 0.45}}, "structure": {"cell": {"a": 5.635, "b": 16.49, "c": 4.18}, "sites": [["Y", "4a", 0, 0.1805, 0], ["B", "4a", 0, 0.0403, 0.4118], ["O", "4a", 0, 0.0315, 0.0808], ["O", "4a", 0, 0.116, 0.5155], ["Se", "4a", 0, 0.31, 0.5076]], "relaxed_in": "r²SCAN", "starting_structure": "a calculated one from the Open Quantum Materials Database"}, "ground_state": {"method": "r²SCAN", "program": "our DFT code", "energy_above_hull_meV_per_atom": 0, "magnetic_order": "none"}, "notes_on_the_results": {"notes": ["Aligned by the mean electrostatic potential, HSE06's valence-band top lies 0.30 eV below r²SCAN's, and its conduction-band bottom 0.21 eV above r²SCAN's, whose gap is 2.78 eV with the supercell's settings. Unless it is said below, a deep level stays put while those edges move, so its depth changes by that edge's shift.", "At a charge of +2, its 4 nearest Y (at first 2.82 to 3.01 Å away) move about 0.25 Å outwards, and its nearest O (at first 3.20 Å away) moves about 0.1 Å inwards. At a charge of +1, with one unpaired electron and 80% of the atoms' spin on four Y, its 4 nearest Y (at first 2.82 to 3.01 Å away) move about 0.1 Å outwards, and its nearest O (at first 3.20 Å away) moves about 0.05 Å inwards. At a charge of 0, its 4 nearest Y (at first 2.82 to 3.01 Å away) move about 0.05 Å inwards, and its nearest O (at first 3.20 Å away) moves by under 0.05 Å on average.", "At a charge of +2 the defect can capture an electron from the conduction-band bottom, which frees 1.74 eV. The atoms then move, by 3.7 amu^½ Å in mass-weighted distance, and give 0.63 eV to phonons, so the emission peaks at 1.11 eV. Of that relaxation, 0.25 eV is the correction for the cell's size, mostly for the ions' polarisation beyond it. The motion and its forces are only those within the cell. By the forces that set off that motion, the phonons' mean energy is 32 meV, and so the Huang–Rhys factor is 20. That makes the band 0.33 eV wide at half its height in the cold, and 0.45 eV at 300 K. The two states' parabolas cross 0.49 eV up, which is the classical barrier to capture without light. Any error in HSE06's gap passes into these energies. Stiff modes rule the phonons' mean energy, so the Huang–Rhys factor is a lower bound. In our tests in GaN, this method's emission peaks were 0.15 to 0.9 eV too low.", "No run was made at a negative charge, since the search stops where PBEsol shows no level of the defect's own for more electrons, so such a state isn't ruled out.", "HSE06 often makes so wide a gap too narrow, by a few tenths of an eV or, in the widest, by over 2 eV, so levels may lie further from one edge or both than is given, and one just inside the true gap may be missed. The edges' error also passes into the formation energies of charged states, and of those with a shallow or localised carrier."]}, "run_times": {"this_property": ["Our DFT code, r²SCAN single point (10 atoms, 48 k-points): 8 s on 4 vCPUs (AMD EPYC).", "Our DFT code, HSE06 single point with band energies (10 atoms, 48 k-points, bands at 2 k-points): 8.1 min on 16 vCPUs (AMD EPYC).", "Our DFT code, r²SCAN single point with band energies (10 atoms, 105 k-points, bands at 4 k-points): 11 s on 4 vCPUs (AMD EPYC).", "Our DFT code, r²SCAN DFPT Γ-point phonons, permittivity and Born charges with their ground state (10 atoms, 48 k-points, further k-points of its own for the field's response): 30 s on 16 vCPUs (AMD EPYC).", "pydefect, finite-size charge corrections, 8 runs: 2 to 3 s each on 4 vCPUs (AMD EPYC), summing to 19 s.", "Its runs, timed or not, include those on the perfect crystal, and any on an element, but not those behind its hull of competing phases."]}}